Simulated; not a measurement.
{"formula": "Fe2Ni21B6", "space_group": "Fm-3m", "property": "magnetic ground state among collinear orders", "method": {"name": "r²SCAN", "program": "dft", "known_error": "On metals of V to Ni other than oxides and halides in our tests, it told rightly whether a magnet has a net moment or is an antiferromagnet in 82 of 96, made strong magnets' net moments 14% too large on average, and gave moments to 13 of 22 that have no magnetic order. Its competing phases and elements may have used any of our builds. Put on one zero, their energies agreed within 0.13 meV per atom in nine of ten, but about one magnetic run in fifty ended in another state."}, "notes": ["The moments are spins alone, and a site's is that within a sphere whose radius is about 0.4 of its atom's shortest bond.", "A label such as Ni1 counts that element's sites, in the structure's order.", "Moments that are too large can reverse the polarisation's sign, as they do in iron.", "r²SCAN puts the magnetic metals Cr, Fe and Co too low in energy beside many of their compounds, so one that has been made can seem unstable, most of all where that element is among its competing phases.", "In our tests r²SCAN made most magnetic metals' net moments too large, a few by over half. A weak moment can be several times too large, and even a large one may not be real."], "caution": "Some of these results are doubtful; see the notes after them.", "values": {"magnetic_order": "ferromagnetic", "kind_of_order_is_decided_in_this_method": true, "net_moment_μB_per_formula_unit": 11.31, "magnetisation_T": 0.47, "site_moments_μB": {"Fe": 3.39, "Ni1": 0.64, "Ni2": 0.28, "Ni3": 0.2}, "spin_polarisation_at_fermi_level_percent": -33, "list_of_orders": [{"order": "parallel spins", "energy_meV_per_magnetic_atom": 0}, {"order": "spins opposed in 1/6 of the Fe–Fe pairs at 5.18 Å", "energy_meV_per_magnetic_atom": 3.3}, {"order": "spins opposed in 2/3 of the Fe–Fe pairs at 5.18 Å", "energy_meV_per_magnetic_atom": 15.5}, {"order": "spins opposed in 1/3 of the Fe–Fe pairs at 5.18 Å", "energy_meV_per_magnetic_atom": 19.1}, {"order": "spins opposed in all of the Fe–Fe pairs at 5.18 Å", "energy_meV_per_magnetic_atom": 25}]}, "structure": {"cell": {"a": 10.355}, "sites": [["Fe", "8c", 0.25, 0.25, 0.25], ["Ni", "4a", 0, 0, 0], ["Ni", "32f", 0.382, 0.382, 0.382], ["Ni", "48h", 0, 0.1693, 0.1693], ["B", "24e", 0.2722, 0, 0]], "relaxed_in": "r²SCAN", "starting_structure": "a calculated one from the Alexandria database"}, "ground_state": {"method": "r²SCAN", "program": "dft", "energy_above_hull_meV_per_atom": 8}, "notes_on_the_results": {"notes": ["By their coarse meshes of k-points, the list's energies can be several meV off.", "The polarisation is averaged over about 0.1 eV, and is negative since it favours the minority spin.", "This is the lowest state found from eight collinear starts. The list's distances and energies, per magnetic atom, are from rougher runs with fewer k-points, on the structure relaxed from parallel spins. With the two compared states relaxed and with the full k-points, the best other state of short period (spins opposed in 2/3 of the pairs at 5.18 Å) lies 13.3 meV per magnetic atom higher. An order that turns over less often, as with two layers up and two down, or unevenly, as with one spin in four, lies closer to parallel spins, at +5.1 meV per magnetic atom with the full k-points, but isn't counted as the best other state. The list leaves out further states, from +20 up. The atoms that count as magnetic here are all of the Fe and 5% of the Ni."]}}